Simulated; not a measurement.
{"fragment": "CHC", "formula": "C2H", "covered_by": "I*, 4 in the cell, or 4.0 a nm²", "face": "Rh(111)", "about": "Part of a network of reactions for the thermal atomic layer deposition of Rh on itself. The slab was cut from the crystal at rev-vdW-DF2's lattice (a = 3.811 Å), and is 6.6 Å thick, with its lowest 50% of atoms held. In rev-vdW-DF2's tests of this slab with Cl, CO and an adatom, a finer k-mesh than the energies' moved an energy of adsorption by up to 0.01 eV (0.6%), a wider cell (where the site was the same) by 0.04 eV (2.1%), and more held layers by 0.06 eV (3.0%), where the percentages are of those energies' mean size. The clean slab has no moment in rev-vdW-DF2, but r²SCAN+rVV10 has a magnetic state that is 3 meV an atom lower, which isn't used.", "method": "Plane-wave PAW DFT in our DFT code. rev-vdW-DF2 made the structures and vibrations, from starts that learned potentials proposed, and r²SCAN+rVV10, optB88-vdW and RPBE are single points on those structures. optB88-vdW is close kin to rev-vdW-DF2, so their agreement shows little. RPBE has no dispersion, so it binds large fragments too weakly, to the slab and to each other. A star marks what is adsorbed. Energies are electronic, with no zero-point energy unless they say so. PET-MAD ran with D3 dispersion. The slab is Rh64, with its lowest 32 atoms held, in a cell of 1.01 nm² by 22.5 Å, with a dipole correction. Its k-mesh is 2×2 shifted for structures and 3×3 shifted for energies, which are extrapolated from a Gaussian smearing of 0.2 eV. Each energy had a search for lower electronic states. rev-vdW-DF2's also tested for a magnet, and the other methods have spin only where it found one. In a bond or a structure the slab's atoms are marked (s) and the layer's (l), and z is from the slab's highest atom under the layer alone. Atoms count as bonded within 1.22 times the sum of their covalent radii plus 0.1 Å, and hollows of different stacking aren't told apart. Wavenumbers are with the slab held still, so by the reduced mass the stretch of a bond to one of its atoms is too low, by up to about half where that atom is much the lighter. The layer is held still too, so the stretch of a heavy atom's bond to one of its light atoms can be several times too low. The layer's copies are spectators, and whatever the equation names is added to them. Every structure has that same count, which stay whole on the slab but are arranged anew, and its energy is taken against the layer alone, as its own search arranged it, which needn't be the lowest way. What is added can squeeze the spectators into the rest of a small cell, which can cost more than on a wide face at this coverage. Only a metal atom that is added, bare or in a complex, may bond to spectators, and not if one of its ligands is their like. Any other bond to one counts as another species, and so as another step. Whether such a layer would form, or last at a process's temperature, isn't tested here.", "the_layer_alone_in_rev-vdW-DF2": {"copies_by_their_bonds": {"I to 3 Rh": 4}}, "known_errors": ["Against 9 binding energies of H, O and small molecules on Ru, Rh and Ir, derived from measurements, the mean absolute error was 0.33 eV (29% of the mean size) in rev-vdW-DF2, 0.49 (43%) in r²SCAN+rVV10, 0.33 (29%) in optB88-vdW and 0.29 (25%) in RPBE. In rev-vdW-DF2, all of them were too strong. RPBE's error is mostly that of NH₃ and two alkanes, which it binds too weakly or not at all. In rev-vdW-DF2, 7 differences between them of over 0.2 eV (0.61 on average) were 25% off, and 100% had the right sign. So rev-vdW-DF2 missed our pass mark (0.2 eV and 25%, with differences under 50% off and 85% right in sign). Trends between faces are barely tested. No measured case had a halogen, a precursor or a large ligand, or was on Mo or a compound.", "That check is of clean faces. Among spectators only two values were checked, water's binding among O on Ru and CO's barrier to burning among O on Rh (with 0.44 of a layer, against the measured 0.5), and the mean absolute error was 0.18 eV (20% of the mean size) in rev-vdW-DF2, 0.33 (37%) in r²SCAN+rVV10, 0.18 (21%) in optB88-vdW and 0.27 (30%) in RPBE. These are too few for a pass.", "A lower arrangement may exist. A fragment that is no step's reactant has seldom had such a start.", "Of 161 random states and tops on covered faces, a search twice as long from another seed found one lower by over 0.1 eV for 29 (18%), by 1.12 eV at most, and only a higher one for 25. It found one for 1 of the 2 that had none.", "In 14 random cases with no spin in the narrower cells, VASP's r²SCAN+rVV10 gave the saddles' heights over their two ends within 0.008 eV of this program's on average (1.0% of their mean size), and 0.04 eV at worst."], "search": "The learned potential PET-MAD relaxed 72 starts, and then 32 changes to the lowest. Some were set aside, as it bonded to a spectator (2 starts). Another learned potential relaxed the lowest again. DFT relaxed 5 of the proposed structures.", "reaction": "2 CH4(g) → CHC* + 3.5 H2(g)", "its_energy_eV": {"covered": {"rev-vdW-DF2": 3.11, "r²SCAN+rVV10": 3.32, "optB88-vdW": 3.19, "RPBE": 3.93, "range": "0.82 eV, 24% of their mean size (0.21 eV without RPBE)", "signs": "agree"}, "clean": {"rev-vdW-DF2": 2.44, "r²SCAN+rVV10": 2.57, "optB88-vdW": 2.57, "RPBE": 3.2}}, "rise_from_the_clean_face_eV": {"rev-vdW-DF2": 0.67, "r²SCAN+rVV10": 0.75, "optB88-vdW": 0.62, "RPBE": 0.73, "range": "0.13 eV, 19% of their mean size (0.13 eV without RPBE)", "signs": "agree"}, "in_rev-vdW-DF2": {"bonded": "C to 3 Rh; C to 2 Rh", "bonded_on_the_clean_face": "C to 3 Rh (×2)", "bonds_to_the_slab_Å": {"C1–Rh(s)": [1.94, 1.98, 2.04], "C2–Rh(s)": [2.09, 2.12]}, "own_bonds_Å": {"C1–C2": 1.39, "C2–H3": 1.09}, "bader_charge_e": -0.46, "bader_charges_e": {"C1": -0.34, "C2": -0.21, "H3": 0.08}, "work_function_eV": {"the_layer_alone": 4.45, "with_it": 4.41}, "wavenumbers_cm-1": "246 342 446 465 564 717 951 1249 3051", "to_the_nearest_spectators_Å": ["C2–I(l) 3.51", "C1–I(l) 3.66", "C2–I(l) 3.77"], "structure_Å": "C1 0.00 0.00 1.17; C2 0.52 -1.19 1.66; H3 0.89 -1.44 2.66; Rh(s) 1.53 -0.56 -0.05; Rh(s) 0.10 1.73 0.22; Rh(s) -1.38 -0.57 -0.06; Rh(s) 0.09 -2.77 0.31; I(l) 0.03 -4.61 2.25; I(l) 0.16 3.50 2.22; I(l) 4.16 -2.05 2.21"}, "run_times": ["a search for a fragment's layers with the learned potential PET-MAD (74 atoms): 710 s on 16 vCPUs (AMD EPYC).", "anneals by molecular dynamics, and relaxations with a learned potential, and not DFT (68 atoms): 116 s on one shared H100.", "relaxations with a learned potential, and not DFT, 2 runs (68 to 71 atoms): 1 to 2 s each on one shared H100.", "rev-vdW-DF2 relaxation of a slab in our DFT code, 10 runs (68 to 71 atoms): 39 to 224 s each on 16 vCPUs (AMD EPYC, Intel Xeon).", "rev-vdW-DF2 single point on a slab in our DFT code, with a search for lower electronic states, 3 runs (68 to 71 atoms): 21 to 484 s each on 16 vCPUs (AMD EPYC).", "a search for a fragment's poses with the learned potential PET-MAD (67 atoms): 129 s on 16 vCPUs (AMD EPYC).", "a search for a fragment's poses among spectators with the learned potential PET-MAD (71 atoms): 196 s on 16 vCPUs (AMD EPYC).", "r²SCAN+rVV10 single point on a slab in our DFT code, with a search for lower electronic states, 2 runs (68 to 71 atoms): 128 to 136 s each on 16 vCPUs (AMD EPYC).", "optB88-vdW single point on a slab in our DFT code, with a search for lower electronic states, 2 runs (68 to 71 atoms): 70 to 98 s each on 16 vCPUs (AMD EPYC, Intel Xeon).", "RPBE single point on a slab in our DFT code, with a search for lower electronic states, 2 runs (68 to 71 atoms): 33 to 86 s each on 16 vCPUs (AMD EPYC, Intel Xeon).", "rev-vdW-DF2 force constants of an adsorbate by finite differences in our DFT code (71 atoms): 593 s on 16 vCPUs (Intel Xeon)."]}